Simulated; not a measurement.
{"property": "adsorption energy", "adsorbate": "H2S", "adsorbate_name": "hydrogen sulfide", "adsorbate_formula": "H2S", "surface": "amorphous SiO₂ with 4.1 OH per nm²", "series": ["Adsorption of the hydrides of Si, P, S and Cl on amorphous SiO₂ with 4.1 OH per nm², changing the element", "Adsorption of the hydrides of group 16 on amorphous SiO₂ with 4.1 OH per nm², changing the element", "Adsorption of H2S and the thiols, RSH, on amorphous SiO₂ with 4.1 OH per nm², changing the group R", "Adsorption of H2S on hydroxylated amorphous oxides, changing the oxide", "Adsorption of H2S on hydroxylated SiO₂, changing its form and face", "Adsorption of H2S on the metals, nitrides and oxides that meet in selective deposition, changing the surface", "Adsorption of H2S on amorphous SiO₂, changing how the surface is ended"], "definition": "The energy of the slab with one adsorbate, less those of the relaxed clean slab and the free adsorbate, so that a negative one means binding. It has no zero-point, thermal or spin–orbit term.", "method": "Plane-wave PAW DFT, with a dipole correction and Gaussian smearing of 0.01 eV, extrapolated to none. r²SCAN+rVV10 relaxed the slabs at a cutoff of 570 eV with the Γ point. rev-vdW-DF2, RPBE-D3, HSE06-D3 and ωB97M-V are self-consistent single points on those structures, at 510 eV (570 for ωB97M-V). D3 is the dftd3 library's, with zero damping for RPBE and Becke–Johnson damping for HSE06. The free adsorbate is in a box, at Γ. The DFT code's cutoffs are the middle of a smooth edge, and its single points have its search for lower electronic states. The slab's runs have no spin, and that with the adsorbate was tested for a magnetic state.", "slab": "The slab was cut from a glass that the learned potential PET-MAD-S 1.6 quenched from the melt, and that r²SCAN+rVV10 relaxed to zero stress. Its lower part is held, and the cut bonds there are capped with H or OH. That potential chose which silanols to condense, and annealed the top, and r²SCAN+rVV10 then chose among several forms. Its cell has 60 O, 29 Si and 12 H, and one adsorbate on one side, which is 0.69 per nm².", "search": "The learned potential PET-MAD with D3 proposed poses from 80 starts and 24 further moves. DFT took a few steps in 10 trials, and went on to relax 4. The search was for the whole molecule, and didn't look for its reactions, whose products may lie much lower. Starts were put in contact, so a barrier may lie between the gas and a structure here.", "known_errors": "Against 14 measured energies of small molecules on hydroxylated silica, r²SCAN+rVV10 failed our check. It missed them by 0.51 eV on average (95% of their mean), mostly binding too strongly, and changes between like cases by 0.30 eV (326%). The other methods' errors in the energies were 83% in rev-vdW-DF2, 78% in RPBE-D3, 101% in HSE06-D3 and 93% in ωB97M-V. All but one of those cases set a powder against the best site of a small patch of glass, which has deep hollows and strained Si. They leave out additions across a Si–O bond, by a rule made after the first results. On quartz, the one crystal, r²SCAN+rVV10's error was 5%. In 76 adsorptions of molecules on silicon and, less often, its oxide and nitride, mostly weak ones, the mean differences from our values corrected to CCSD(T) were 8% (0.05 eV) for r²SCAN+rVV10, 10% for rev-vdW-DF2, 12% for ωB97M-V, 15% for RPBE-D3 and 17% for HSE06-D3. In 70 random cases, two searches that were at least as thorough as this one differed by over 0.05 eV in five (by up to 1.2 eV, or about 50%), and in a sixth only one of them found a minimum with the molecule whole. So a lower structure is missed in a few per cent or more. In 25 cases, 1.3 to 2 times the area moved the energy by 0.02 eV on average (1%), and 0.19 at most. In 27 cases on nine crystalline faces, a slab half as thick again moved it by 0.01 eV on average (1%) and 0.08 at most, but on rutile TiO₂(110) the thickness moved it by up to 0.3 eV (12%). ", "notes": ["This is one patch of 1.5 nm² of one glass, whose sites differ from each other and from other patches'. It has strained small rings, and hollows about 5 Å deep.", "The energies here count from a higher, metastable form."], "adsorption_energy_eV": {"r²SCAN+rVV10": -0.5, "rev-vdW-DF2": -0.5, "RPBE-D3": -0.51, "HSE06-D3": -0.56, "ωB97M-V": -0.46}, "agreement": "The 5 functionals agree on the sign. They span 0.10 eV, or 20% of r²SCAN+rVV10's value.", "log10_of_the_desorption_rate_per_s": {"about": "Only an estimate, which takes the binding energy for the barrier. Its prefactor of 1e15 per second is assumed, and could be off by two or three powers of ten. Each 0.1 eV of error in the energy is about another, and r²SCAN+rVV10 mostly binds too strongly, so the true rate is probably higher, and may lie outside the range. A reaction may come first.", "150 °C": {"r²SCAN+rVV10": 9, "range_over_the_functionals": [8, 10]}, "300 °C": {"r²SCAN+rVV10": 11, "range_over_the_functionals": [10, 11]}}, "in_r²SCAN+rVV10": {"geometry": {"about": "A bond here is a distance within 0.4 Å of the sum of two covalent radii, or 0.3 Å with H.", "binding": "No atom of it is within bonding distance of the surface. It donates 1 hydrogen bond and accepts 1 hydrogen bond.", "hydrogen_bonds_ang": [{"adsorbate S–H···O": 2.14}, {"surface O–H···S": 2.23}], "height_of_its_lowest_S_over_the_outermost_O_ang": -0.08, "its_most_changed_bonds_free_and_adsorbed_ang": {"S–H": [[1.341, 1.349], [1.341, 1.344]]}, "largest_move_in_the_slab_but_for_H_ang": {"O": 0.05}, "shortest_distance_to_its_periodic_images_ang": 10.89}, "parts_of_the_energy_eV": {"straining_the_slab": 0.03, "straining_the_adsorbate": 0.0, "joining_the_two_in_those_shapes": -0.53}, "rVV10's_term_within_the_whole_eV": -0.13, "bader_charges_e": {"net_on_the_adsorbate's_atoms": 0.05, "at_its_closest_bonds_before_and_after": {"adsorbate H (which had bonds to 1 S)": [-0.03, 0.06], "surface O (which had bonds to 1 H and 1 Si)": [-1.44, -1.44], "surface H (which had bonds to 1 O)": [0.62, 0.62], "adsorbate S (which had bonds to 2 H)": [0.06, -0.02]}}, "dipole_of_the_free_adsorbate_debye": 1.01, "shift_of_the_vacuum_level_on_adsorption_eV": 0.13, "vibrations": {"about": "Harmonic and unscaled. The slab is fixed. Modes against the surface are rough, and those under 100 cm⁻¹ aren't listed.", "free_per_cm": [2717, 2702, 1202], "adsorbed_per_cm": [2687, 2623, 1202, 402, 306, 160, 104], "change_of_zero_point_energy_on_adsorption_eV": 0.06}, "other_relaxed_structures": [{"binding": "No atom of it is within bonding distance of the surface. It accepts 1 hydrogen bond.", "energy_from_the_same_zero_eV": -0.49}], "structure": {"about": "In Å, from the slab's nearest atom, with z along the outward normal.", "cell_ang": [[12.048, 0.0, 0.0], [-0.184, 12.041, 0.0], [0.0, 0.0, 28.0]], "adsorbate": ["S 2.39 2.48 0.36", "H 2.83 2.61 -0.90", "H 1.57 1.46 0.04"], "nearest_atoms_of_the_slab": ["O 0.00 0.00 0.00", "H 0.63 3.84 0.21", "O 2.48 3.66 -3.10", "H -0.09 -0.59 0.75", "O 2.73 1.01 -3.52", "O -0.15 4.42 0.10", "O -0.52 0.91 -2.34", "Si 2.08 2.40 -4.08", "Si -0.96 -0.23 -1.29", "Si 1.96 5.21 -3.00", "O 2.75 6.26 -2.02", "O 0.45 5.24 -2.40"]}}, "orbital_levels_from_the_vacuum_eV": {"about": "A thin slab's edges differ from a thick crystal's, and may be those of either face. An empty level within 1.2 eV of the vacuum is left out.", "r²SCAN+rVV10": {"clean_slab_over_the_whole_zone": {"highest_filled": -8.15, "lowest_empty": -1.94}, "free_adsorbate": {"highest_filled": -6.54}, "with_the_adsorbate_on_the_mesh": {"highest_filled": -7.35, "lowest_empty": -2.05, "shares_of_those_on_the_adsorbate": [0.85, 0.04]}}, "HSE06": {"clean_slab_over_the_whole_zone": {"highest_filled": -9.09, "lowest_empty": -1.75}, "free_adsorbate": {"highest_filled": -7.17}, "with_the_adsorbate_on_the_mesh": {"highest_filled": -7.93, "lowest_empty": -1.85, "shares_of_those_on_the_adsorbate": [0.86, 0.04]}}}, "runs_below": "They are those on the slab with its adsorbate, and any that ran out of memory. The references' had like inputs, and are left out with their warnings. The first steps were stopped after six on purpose, which the DFT code can call a failure.", "run_times": ["search for poses with the learned potential PET-MAD-S 1.6.0 and D3 (104 atoms): 1,138 s on 16 vCPUs (AMD EPYC).", "r²SCAN+rVV10 first steps from several poses in the DFT code, 3 runs (104 atoms): 140 to 322 s each on 8 vCPUs (AMD EPYC).", "r²SCAN+rVV10 relaxation, 4 runs (104 atoms): 72 to 199 s each on 8 vCPUs (AMD EPYC).", "r²SCAN+rVV10 forces at displaced structures, for vibrations, in the DFT code (104 atoms): 400 s on 8 vCPUs (AMD EPYC).", "r²SCAN+rVV10 single point, 2 runs (104 atoms): 117 to 146 s each on 8 vCPUs (AMD EPYC).", "rev-vdW-DF2 and RPBE single points (104 atoms): 34 s on 8 vCPUs (AMD EPYC).", "HSE06 single point (104 atoms): 22 s on one H200.", "ωB97M-V single point (104 atoms): 16 s on one H200."]}